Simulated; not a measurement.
{"formula": "LaPtAl2Si", "space_group": "I4mm", "property": "Bader charges", "method": {"name": "r²SCAN, with Bader's analysis of the density", "program": "our DFT code", "known_error": "In our tests on over 100 crystals, our DFT code's and VASP's mean charges of an element differed by 0.01 e in the median, and by about 0.3 e at most, in perchlorates, where our DFT code's match a calculation with all the electrons."}, "notes": ["A Bader charge is not an oxidation state: in a salt it's usually smaller, and in an alloy it also counts how the atoms share the space.", "Our own script averages the atoms' charges, and gives any maximum of the density on a bond between two like atoms of a non-metal or metalloid to those atoms.", "Electrons between the atoms, as in an electride, count as an atom's unless the density has a maximum there.", "The values leave out spin–orbit coupling."], "values": {"mean_charges_e": {"La": 1.5, "Pt": -3.35, "Al": 1.66, "Si": -1.48}, "mean_basin_volumes_Å3": {"La": 21.4, "Pt": 34.1, "Al": 8.6, "Si": 24.9}}, "structure": {"cell": {"a": 4.276, "c": 10.667}, "sites": [["La", "2a", 0, 0, 0], ["Pt", "2a", 0, 0, 0.3525], ["Al", "4b", 0, 0.5, 0.2364], ["Si", "2a", 0, 0, 0.5781]], "relaxed_in": "r²SCAN", "starting_structure": "a calculated one from the Open Quantum Materials Database"}, "ground_state": {"method": "r²SCAN", "program": "our DFT code", "energy_above_hull_meV_per_atom": 0, "magnetic_order": "none"}, "run_times": {"this_property": ["Our DFT code, r²SCAN single point with Bader charges (5 atoms, 864 k-points): 14 s on 4 vCPUs (AMD EPYC)."]}}